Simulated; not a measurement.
{"material": "AlN with Y on 16.7% of the cation sites, with the dopants filling whole columns along c, stress-free", "series": ["AlN with 8 Y on cation sites, in a cell of 48 formula units, stress-free: the dopants' arrangement changes", "AlN with 8 X on cation sites, in a cell of 48 formula units, with the dopants filling whole columns along c, stress-free: the element X changes", "AlN with n Y on cation sites, in a cell of 48 formula units, with the dopants filling whole columns along c, stress-free: the number n changes"], "method": "Plane-wave PAW DFT in our DFT code, with static nuclei, in a neutral periodic cell of 48 formula units, Al40Y8N48. Structures were searched with the learned potential PET-MAD, which also proposed the steps, and relaxed on r²SCAN+rVV10's forces at the k-point (¼, ¼, ¼). Values in r²SCAN, PBEsol and LDA are each relaxed again in that functional, on its own lattice, and HSE06's are single points on the r²SCAN+rVV10 structures. Energies, gaps and charges are taken on four k-points that include Γ, after a search for lower electronic states, which also tries spin in the main method, and in the others if the gap is narrow. A gap is between the last filled and the first empty level there, a defect's included. The smooth cutoff is centred at 570 eV, or 510 eV in HSE06. The cell's size and c/a are free, and it keeps its hexagonal or cubic shape. Coordinations are Hoppe's effective ones, with their weighted bond lengths. The layered structure is the wurtzite's own cell, relaxed with each column's mean buckling held at zero, so it needn't be a minimum. Rock salt and zinc blende have a quasi-random arrangement of their own. Two cells' levels are lined up by the mean electrostatic potential at their N atoms. There is no vibrational, surface or interface energy.", "known_errors": ["The checks against measurements give mean differences, for r²SCAN+rVV10 unless another method is named. Our marks were set beforehand. A value's is in brackets, and changes between compositions or stresses have to be within 50% of their size, with 80% going the right way.", "The lattice constant a, against AlScN and GaScN films: 0.8% off on 13 values (mark 1%); the changes are 31% off; 9 of 9 go the right way. This met our marks.", "The ratio c/a, against AlScN, AlBN, GaScN and ZnMgO films: 0.9% off on 20 values (mark 1.5%); the changes are 33% off; 12 of 12 go the right way. This met our marks.", "The HSE06 gap, against AlScN, AlBN, AlYN and ZnMgO films: 12% off on 13 values (mark 10%); the changes are 39% off; 7 of 8 go the right way. This missed our marks.", "The dopant's share past which rock salt is lower than wurtzite, against where it first appears in films: 33% off on 4 values (mark 25%). This missed our marks. It's 49% against 35 to 40% in AlScN, 37% against 58% in ZnMgO, and 19% against 30% in AlCrN.", "Other dopants weren't checked, nor the effects of vacancies or strain.", "VASP's r²SCAN+rVV10 differs by 1% on 7 energies (of 339 meV per formula unit on average).", "In undoped crystals, on 33 energies (of 350 meV per formula unit on average), the differences from the RPA are 3% for r²SCAN+rVV10, 5% for r²SCAN, 9% for PBEsol, 6% for LDA and 4% for HSE06.", "A doped cell's stress-free phases are searched twice, the second time harder. So a lower form may remain.", "Another quasi-random arrangement of the dopants changed 36 energies between phases by 5% on average, and 27 meV per formula unit at most."], "energy_over_the_wurtzite_phase_meV_per_formula_unit": {"layered hexagonal (held flat)": {"r²SCAN+rVV10": 303.5, "r²SCAN": 311.3, "PBEsol": 252.4, "LDA": 257.7, "HSE06": 293.8, "methods_agree_on_the_sign": "yes"}, "rock salt": {"r²SCAN+rVV10": 421.3, "r²SCAN": 461.8, "PBEsol": 313.7, "LDA": 309.1, "HSE06": 415.9, "methods_agree_on_the_sign": "yes"}, "zinc blende": {"r²SCAN+rVV10": 137.8, "r²SCAN": 137.5, "PBEsol": 125.3, "LDA": 128.7, "HSE06": 141.5, "methods_agree_on_the_sign": "yes"}}, "lowest_of_these": {"r²SCAN+rVV10": "wurtzite", "r²SCAN": "wurtzite", "PBEsol": "wurtzite", "LDA": "wurtzite", "HSE06": "wurtzite"}, "changes": {"from": "AlN with Y on 16.7% of the cation sites, stress-free", "the wurtzite phase's own energy, in meV per formula unit": {"r²SCAN+rVV10": -55.9, "r²SCAN": -55.7, "PBEsol": -48.7, "LDA": -50.5, "HSE06": -54.8, "methods_agree_on_the_sign": "yes"}, "the layered hexagonal (held flat) phase's energy over the wurtzite phase's, in meV per formula unit": {"r²SCAN+rVV10": 66.2, "r²SCAN": 65.5, "PBEsol": 61.4, "LDA": 65.7, "HSE06": 63.8, "methods_agree_on_the_sign": "yes"}, "the rock salt phase's energy over the wurtzite phase's, in meV per formula unit": {"r²SCAN+rVV10": 55.9, "r²SCAN": 55.8, "PBEsol": 48.8, "LDA": 50.5, "HSE06": 54.8, "methods_agree_on_the_sign": "yes"}, "the zinc blende phase's energy over the wurtzite phase's, in meV per formula unit": {"r²SCAN+rVV10": 55.9, "r²SCAN": 55.7, "PBEsol": 48.7, "LDA": 50.5, "HSE06": 54.8, "methods_agree_on_the_sign": "yes"}, "the wurtzite phase's gap, in eV": {"r²SCAN+rVV10": -0.15, "r²SCAN": -0.14, "PBEsol": 0.0, "LDA": -0.18, "HSE06": -0.12, "methods_agree_on_the_sign": "too close to tell"}, "the wurtzite phase's last filled and first empty levels, in eV": {"HSE06": [-0.1, -0.21]}}, "phases": {"wurtzite": {"search": "PET-MAD relaxed 51 starts, of which 51 kept this phase, and r²SCAN+rVV10 refined 2.", "r²SCAN+rVV10": {"a_A": 3.225, "c_A": 5.06, "c_over_a": 1.569, "mean_u": 0.3881, "least_and_most_buckling_of_a_column_A": [0.18, 0.69], "volume_per_cation_site_A3": 22.78, "by_element": {"Al": {"coordination": 4.0, "bond_A": 1.902, "bader_charge_e": 2.49}, "Y": {"coordination": 4.2, "bond_A": 2.244, "bader_charge_e": 1.99}, "N": {"coordination": 3.6, "bond_A": 1.917, "bader_charge_e": -2.41}}}, "r²SCAN": {"a_A": 3.229, "c_A": 5.069}, "PBEsol": {"a_A": 3.231, "c_A": 5.059}, "LDA": {"a_A": 3.206, "c_A": 5.018}, "gap_eV": {"r²SCAN+rVV10": 3.73, "r²SCAN": 3.76, "PBEsol": 3.25, "LDA": 3.23, "HSE06": 4.53}}, "layered hexagonal (held flat)": {"r²SCAN+rVV10": {"a_A": 3.378, "c_A": 4.446, "c_over_a": 1.316, "mean_u": 0.5, "least_and_most_buckling_of_a_column_A": [0.0, 0.0], "volume_per_cation_site_A3": 21.96, "by_element": {"Al": {"coordination": 4.0, "bond_A": 1.944, "bader_charge_e": 2.51}, "Y": {"coordination": 4.9, "bond_A": 2.216, "bader_charge_e": 1.97}, "N": {"coordination": 3.9, "bond_A": 1.972, "bader_charge_e": -2.42}}}, "r²SCAN": {"a_A": 3.381, "c_A": 4.456}, "PBEsol": {"a_A": 3.387, "c_A": 4.436}, "LDA": {"a_A": 3.362, "c_A": 4.396}, "gap_eV": {"r²SCAN+rVV10": 2.02, "r²SCAN": 2.05, "PBEsol": 1.61, "LDA": 1.53, "HSE06": 2.74}, "last_filled_and_first_empty_levels'_shifts_from_the_wurtzite_phase_eV": {"HSE06": [1.39, -0.41]}}, "rock salt": {"search": "PET-MAD relaxed 51 starts, of which 51 kept this phase, and r²SCAN+rVV10 refined 2.", "r²SCAN+rVV10": {"a_A": 4.229, "volume_per_cation_site_A3": 18.9, "by_element": {"Al": {"coordination": 5.5, "bond_A": 2.05, "bader_charge_e": 2.52}, "Y": {"coordination": 5.8, "bond_A": 2.259, "bader_charge_e": 1.98}, "N": {"coordination": 5.4, "bond_A": 2.073, "bader_charge_e": -2.43}}}, "r²SCAN": {"a_A": 4.236}, "PBEsol": {"a_A": 4.23}, "LDA": {"a_A": 4.196}, "gap_eV": {"r²SCAN+rVV10": 2.52, "r²SCAN": 2.58, "PBEsol": 1.96, "LDA": 1.9, "HSE06": 3.28}, "last_filled_and_first_empty_levels'_shifts_from_the_wurtzite_phase_eV": {"HSE06": [1.04, -0.21]}}, "zinc blende": {"search": "PET-MAD relaxed 51 starts, of which 51 kept this phase, and r²SCAN+rVV10 refined 2.", "r²SCAN+rVV10": {"a_A": 4.509, "volume_per_cation_site_A3": 22.91, "by_element": {"Al": {"coordination": 4.0, "bond_A": 1.909, "bader_charge_e": 2.48}, "Y": {"coordination": 4.0, "bond_A": 2.202, "bader_charge_e": 1.95}, "N": {"coordination": 3.7, "bond_A": 1.926, "bader_charge_e": -2.39}}}, "r²SCAN": {"a_A": 4.515}, "PBEsol": {"a_A": 4.514}, "LDA": {"a_A": 4.479}, "gap_eV": {"r²SCAN+rVV10": 3.31, "r²SCAN": 3.35, "PBEsol": 2.8, "LDA": 2.81, "HSE06": 4.03}, "last_filled_and_first_empty_levels'_shifts_from_the_wurtzite_phase_eV": {"HSE06": [0.04, -0.46]}}}, "r²SCAN+rVV10_structure_of_the_wurtzite_phase": {"cell_A": [[9.674, 0.0, 0.0], [0.0, 11.171, 0.0], [0.0, 0.0, 10.12]], "fractional_positions": {"Al": "0.9910 0.0016 0.0001; 0.1594 0.2524 0.9985; 0.0021 0.1668 0.2494; 0.1554 0.4167 0.2532; 0.9910 0.0016 0.5001; 0.1594 0.2524 0.4985; 0.0021 0.1668 0.7494; 0.1554 0.4168 0.7532; 0.9903 0.4974 0.0008; 0.1541 0.7556 0.0002; 0.0058 0.6656 0.2491; 0.1532 0.9152 0.2529; 0.9903 0.4974 0.5008; 0.1541 0.7556 0.5002; 0.0058 0.6656 0.7491; 0.1532 0.9152 0.7529; 0.5082 0.2398 0.0018; 0.3281 0.1657 0.2518; 0.5082 0.2398 0.5018; 0.3281 0.1657 0.7518; 0.5011 0.7588 0.0018; 0.3222 0.6859 0.2520; 0.5025 0.9213 0.2510; 0.5011 0.7588 0.5018; 0.3222 0.6859 0.7520; 0.5025 0.9213 0.7510; 0.6774 0.9967 0.9983; 0.8352 0.2470 0.9992; 0.6743 0.1534 0.2479; 0.8447 0.4086 0.2527; 0.6774 0.9967 0.4983; 0.8352 0.2470 0.4992; 0.6743 0.1534 0.7479; 0.8447 0.4086 0.7527; 0.6806 0.4943 0.0088; 0.8429 0.7537 0.0027; 0.8428 0.9202 0.2498; 0.6806 0.4943 0.5088; 0.8429 0.7537 0.5027; 0.8428 0.9202 0.7498", "Y": "0.3307 0.9974 0.9930; 0.5050 0.4003 0.2467; 0.3307 0.9974 0.4930; 0.5050 0.4003 0.7467; 0.3234 0.5106 0.9933; 0.3234 0.5106 0.4933; 0.6697 0.6750 0.2453; 0.6697 0.6750 0.7453", "N": "0.0002 0.0065 0.1887; 0.1666 0.2520 0.1888; 0.9993 0.1641 0.4399; 0.1381 0.4080 0.4375; 0.0002 0.0065 0.6887; 0.1666 0.2520 0.6888; 0.9993 0.1641 0.9399; 0.1381 0.4080 0.9375; 0.9991 0.5002 0.1896; 0.1596 0.7547 0.1879; 0.9989 0.6609 0.4396; 0.1350 0.9101 0.4372; 0.9991 0.5002 0.6896; 0.1596 0.7547 0.6879; 0.9989 0.6609 0.9396; 0.1350 0.9101 0.9372; 0.3246 0.9982 0.2250; 0.5027 0.2110 0.1838; 0.3323 0.1925 0.4354; 0.5193 0.4069 0.4749; 0.3246 0.9982 0.7250; 0.5027 0.2110 0.6838; 0.3323 0.1925 0.9354; 0.5193 0.4069 0.9749; 0.3150 0.5153 0.2244; 0.4758 0.7668 0.1837; 0.3292 0.7034 0.4370; 0.5281 0.9118 0.4337; 0.3150 0.5153 0.7244; 0.4758 0.7668 0.6837; 0.3292 0.7034 0.9370; 0.5281 0.9118 0.9337; 0.6746 0.9920 0.1878; 0.8363 0.2446 0.1905; 0.6733 0.1609 0.4380; 0.8350 0.4106 0.4410; 0.6746 0.9920 0.6878; 0.8363 0.2446 0.6905; 0.6733 0.1609 0.9380; 0.8350 0.4106 0.9410; 0.6935 0.4888 0.1918; 0.8619 0.7634 0.1872; 0.6692 0.6655 0.4748; 0.8354 0.9156 0.4384; 0.6935 0.4888 0.6918; 0.8619 0.7634 0.6872; 0.6692 0.6655 0.9748; 0.8354 0.9156 0.9384"}}, "run_times": ["one phase's search with PET-MAD, and its r²SCAN+rVV10 relaxations in our DFT code, 4 runs (96 atoms): 158 to 224 s each on 8 vCPUs (AMD EPYC, Intel Xeon).", "one phase's search with PET-MAD, and its r²SCAN+rVV10 relaxations in our DFT code, 2 runs (96 atoms): 156 to 185 s each on 4 vCPUs (AMD EPYC).", "one route's r²SCAN+rVV10 relaxations and elastic bands in our DFT code, with starts and steps from PET-MAD (96 atoms): 475 s on 8 vCPUs (AMD EPYC 9755).", "r²SCAN+rVV10 single points in our DFT code, with a search for lower electronic states and Bader charges (96 atoms): 627 s on 8 vCPUs (AMD EPYC 9755).", "the phases, bands and saddle relaxed again in r²SCAN, in our DFT code, with steps from PET-MAD (96 atoms): 366 s on 8 vCPUs (AMD EPYC 9755).", "r²SCAN single points in our DFT code, with a search for lower electronic states (96 atoms): 362 s on 8 vCPUs (AMD EPYC 9755).", "the phases, bands and saddle relaxed again in PBEsol, in our DFT code, with steps from PET-MAD (96 atoms): 294 s on 8 vCPUs (AMD EPYC 9755).", "PBEsol single points in our DFT code, with a search for lower electronic states (96 atoms): 74 s on 8 vCPUs (AMD EPYC 9755).", "the phases, bands and saddle relaxed again in LDA, in our DFT code, with steps from PET-MAD (96 atoms): 253 s on 8 vCPUs (AMD EPYC 9755).", "LDA single points in our DFT code, with a search for lower electronic states (96 atoms): 82 s on 8 vCPUs (AMD EPYC 9755).", "HSE06 single points in our DFT code, with a search for lower electronic states (96 atoms): 31 s on one H100."]}